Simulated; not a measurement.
{"formula": "PbMoO4", "space_group": "I4_1/a", "property": "electronic permittivity and Born charges", "method": {"name": "HSE06 perturbation theory, with the ions held, on the structure from r²SCAN", "program": "dft", "known_error": "In our tests of HSE06 on 19 crystals without moments, the electronic permittivity was typically 2% from the measured one, and at worst 35% too low."}, "notes": ["The indices and the reflectance, at normal incidence, hold well below the gap and above the vibrations, and the polarisability is by Clausius and Mossotti's relation. A single permittivity is a mean over directions, and the single index and the reflectance follow from the mean electronic permittivity. The principal indices are listed lowest first, and the birefringence is their spread.", "Tensors have x along a and y in the plane of a and b, and a Born tensor is that of the atom at its site's listed position, with a row for each direction of the field.", "The structure's stability wasn't tested in HSE06.", "The values leave out spin–orbit coupling.", "The remaining notes are on the crystal's structure and ground state.", "The gap in r²SCAN is typically 20 to 30% too narrow, by our tests.", "With spin–orbit coupling a gap in r²SCAN is usually too narrow, so it needn't be nearer the real one than the gap without."], "caution": "The crystal's structure or ground state is in some doubt; see the notes after the results.", "values": {"electronic_permittivity": 4.63, "refractive_index": 2.15, "principal_refractive_indices": [2.103, 2.177, 2.177], "birefringence": 0.073, "reflectance_below_the_gap": 0.134, "electronic_polarisability_Å3_per_formula_unit": 11.7, "electronic_permittivity_tensor": [[4.74, 0, 0], [0, 4.74, 0], [0, 0, 4.42]], "born_charges_e": [{"site": "Pb", "mean": 3.92, "tensor": [[3.91, -0.14, 0], [0.14, 3.91, 0], [0, 0, 3.93]]}, {"site": "Mo", "mean": 5.06, "tensor": [[5.21, 0.15, 0], [-0.15, 5.21, 0], [0, 0, 4.74]]}, {"site": "O", "mean": -2.24, "tensor": [[-1.83, 1.14, -0.42], [1.14, -2.73, 1.28], [-0.39, 1.16, -2.17]]}]}, "measured": ["The measured refractive index is 2.262, for light of 632.8 nm polarised along c (quoted by Mytsyk et al., Optical Materials, 2016).", "The measured refractive index is 2.386, for light of 632.8 nm polarised in the basal plane (quoted by Mytsyk et al., Optical Materials, 2016).", "An index that is measured with visible or near-infrared light lies above its long-wavelength limit, and the more so the nearer the light is to the gap.", "Measured: refractive index 2.303 (mean index).", "Measured: refractive index 2.38 (at 633 nm, higher of two principal indices).", "Measured: refractive index 2.26 (at 633 nm, lower of two principal indices).", "Measured: size of the birefringence 0.121 (wulfenite, at 589 nm).", "Measured: size of the birefringence 0.122 (wulfenite, at 589 nm).", "Measured: size of the birefringence 0.12 (wulfenite, single crystal, at 589 nm)."], "structure": {"origin_choice": 2, "cell": {"a": 5.455, "c": 12.065}, "sites": [["Pb", "4a", 0, 0.25, 0.125], ["Mo", "4b", 0, 0.25, 0.625], ["O", "16f", 0.1385, 0.0166, 0.7063]], "relaxed_in": "r²SCAN", "starting_structure": "a measured one from the Crystallography Open Database"}, "ground_state": {"method": "r²SCAN", "program": "dft", "energy_above_hull_meV_per_atom": 0, "magnetic_order": "none"}, "notes_on_the_results": {"notes": ["The remaining notes are on the crystal's structure and ground state.", "Learned potentials relaxed some other structures of this formula and put them higher, and DFT didn't calculate them, so one may still be lower."]}, "run_times": {"this_property": ["HSE06 single point (12 atoms, 16 k-points): 8 s on 16 vCPUs (AMD EPYC).", "HSE06 DFPT permittivity and Born charges with their ground state (12 atoms, 16 k-points, further k-points of its own for the field's response): 29 s on 16 vCPUs (AMD EPYC).", "Together these used 9.9 vCPU-minutes."]}}